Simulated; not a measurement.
{"formula": "Mo2Cr3C2", "space_group": "C2/m", "property": "surface energy and work function", "of": {"face": "(1 0 0)", "termination": "Mo, with C at 0.17 Å beneath it as cut"}, "method": {"name": "r²SCAN on a slab", "program": "dft"}, "notes": ["The slab is bare and stoichiometric. A learned potential (PET-OMat) chose its cut and starting positions, from which r²SCAN relaxed it.", "The remaining notes are on the crystal's structure and ground state.", "r²SCAN puts the magnetic metals Cr, Fe and Co too low in energy beside many of their compounds, so one that has been made can seem unstable, most of all where that element is among its competing phases."], "caution": "Some of these results are doubtful; see the notes after them.", "values": {"surface_energy_J_per_m2": null, "work_function_eV": null}, "structure": {"cell": {"a": 8.468, "b": 2.852, "c": 6.698, "beta": 114.85}, "sites": [["Mo", "4i", 0.3375, 0, 0.2093], ["Cr", "2a", 0, 0, 0], ["Cr", "4i", 0.125, 0, 0.4391], ["C", "4i", 0.3591, 0, 0.7624]], "relaxed_in": "r²SCAN", "starting_structure": "a calculated one from the Alexandria database", "slab": {"atoms": 21, "thickness_A": 11.5, "surface_cell": {"a": 2.85, "b": 6.7, "gamma": 90.0}}}, "ground_state": {"method": "r²SCAN", "program": "dft", "energy_above_hull_meV_per_atom": 139, "magnetic_order": "ferromagnetic", "kind_of_order_is_decided_in_this_method": false}, "notes_on_the_results": {"notes": ["The slab, or the cell that it's set against, may not have kept the crystal's state of spins and orbitals. So its figures are unreliable, and none is given as a value.", "The cut breaks 20.9 Mo–C (2.26 Å), 20.9 Mo–Cr (2.60 to 2.82 Å), 10.5 Cr–C (2.24 Å), 10.5 Cr–Cr (2.39 Å) and 10.5 Mo–Mo (2.93 Å) bonds per nm², for the two new faces together.", "The remaining notes are on the crystal's structure and ground state.", "The magnetic order is undecided, since the lowest states are too close to rank with confidence. DFT often gives a metal weak moments that the real one lacks, so this one's may not be real."], "on_the_method": {"known_error": "None applies, since it gives no value."}}, "run_times": {"this_property": ["The learned potential PET-OMat, first guess at the structure, which DFT may not use (7 atoms): 9 s on 4 vCPUs (Intel Xeon).", "The learned potential PET-OMat, screening and relaxations of candidate slabs, 4 runs (at most 96 atoms): from 21 s (1 face) to 3.0 min (13 faces) on 16 vCPUs, summing to 4.6 min.", "r²SCAN relaxation in a fixed cell, 4 runs (spin-polarised, cell with vacuum): from 1.7 min (14 atoms, 169 k-points, 6 steps) to 4.7 min (56 atoms, 30 k-points, 9 steps) on 16 vCPUs (Intel Xeon), summing to 14 min.", "r²SCAN single point, 8 runs (spin-polarised): from 64 s (7 atoms, 2,907 k-points) to 4.5 min (56 atoms, 63 k-points, cell with vacuum) on 16 vCPUs (Intel Xeon), summing to 17 min.", "Together these used 9.5 vCPU-hours.", "These runs were for 4 cuts of its faces together."]}}